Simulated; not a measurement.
{"formula": "C7H5Cl2NO", "space_group": "Cc", "property": "orbital make-up of the electronic states", "method": {"name": "r²SCAN+rVV10, with Löwdin's projections of the states", "program": "our DFT code", "known_error": "In our tests on 61 crystals, our DFT code and VASP agreed within 0.05 eV on a centre and 1 point on a share nine times in ten, but another choice of orbitals often changes a share by 10 to 60% of itself, and typically moves a centre by 0.1 eV, or by 0.3 for an early metal's d and 0.7 for a metal's p."}, "notes": ["Our DFT code projects the states on free atoms' orbitals, made orthogonal by Löwdin's method, and our own script averages over energy, so counts and shares are approximate.", "A shell's centre is the mean energy of the middle 80% of its filled states, over all its element's atoms, and its marks are the means around their 10% and 90% points. Its count includes its share of the bonds, so a formally empty shell has one too.", "Energies are from the valence-band top, and states are counted down to −12 eV. A shell may have gaps between its marks, so its centre is a mean and needn't be a level. Weight in a distant band can pull a mark far out, and the centre too.", "The shares of the highest filled and the lowest empty state are means over any states that are degenerate with them. Those within 0.3 eV can differ, since a flatter band nearby can outweigh that state.", "The rest of the states lies in shells that aren't named, such as most elements' outer s, or in no orbital, as between the atoms.", "The remaining notes are on the crystal's structure and ground state.", "In a crystal of molecules, the gap in r²SCAN+rVV10 was typically 35 to 45% narrower than by G₀W₀ in our tests."], "caution": "Some of these results are doubtful; see the notes after them.", "values": {"filled_shells": {"C 2p": {"electrons_per_atom": 2.6, "centre_eV": -5.04, "lower_mark_eV": -9.4, "upper_mark_eV": -0.6}, "H 1s": {"electrons_per_atom": 0.7, "centre_eV": -6.27, "lower_mark_eV": -9.8, "upper_mark_eV": -3.0}, "O 2p": {"electrons_per_atom": 4.7, "centre_eV": -3.34, "lower_mark_eV": -7.1, "upper_mark_eV": -0.7}, "N 2p": {"electrons_per_atom": 3.7, "centre_eV": -5.88, "lower_mark_eV": -11.0, "upper_mark_eV": -0.7}, "Cl 3p": {"electrons_per_atom": 5.1, "centre_eV": -3.04, "lower_mark_eV": -6.3, "upper_mark_eV": -1.3}}, "shares_within_0.3_eV_of_the_valence_band_top_percent": {"C 2p": 63, "N 2p": 19, "O 2p": 11, "Cl 3p": 6, "the rest": 1}, "shares_within_0.3_eV_of_the_conduction_band_bottom_percent": {"C 2p": 80, "O 2p": 11, "Cl 3p": 2, "N 2p": 1, "the rest": 6}, "shares_of_the_highest_filled_state_percent": {"C 2p": 71, "N 2p": 14, "O 2p": 10, "Cl 3p": 4, "the rest": 1}, "shares_of_the_lowest_empty_state_percent": {"C 2p": 79, "O 2p": 13, "Cl 3p": 1, "N 2p": 1, "the rest": 6}}, "structure": {"cell": {"a": 7.831, "b": 14.503, "c": 7.033, "beta": 108.22}, "sites": [["C", "4a", 0, 0.0232, 0], ["C", "4a", 0.0144, 0.072, 0.5098], ["C", "4a", 0.024, 0.2301, 0.0017], ["C", "4a", 0.1476, 0.0753, 0.1109], ["C", "4a", 0.1677, 0.118, 0.6241], ["C", "4a", 0.3042, 0.0316, 0.228], ["C", "4a", 0.3113, 0.0636, 0.7329], ["H", "4a", 0.0623, 0.302, 0.0434], ["H", "4a", 0.1748, 0.1925, 0.6279], ["H", "4a", 0.2528, 0.2044, 0.2176], ["H", "4a", 0.3785, 0.4438, 0.409], ["H", "4a", 0.4197, 0.0716, 0.313], ["O", "4a", 0.3855, 0.2904, 0.3676], ["N", "4a", 0.1472, 0.1714, 0.1143], ["Cl", "4a", 0.3311, 0.3638, 0.8694], ["Cl", "4a", 0.5075, 0.1158, 0.8799]], "relaxed_in": "r²SCAN+rVV10", "starting_structure": "a measured one from the Crystallography Open Database"}, "ground_state": {"method": "r²SCAN+rVV10", "program": "our DFT code", "energy_above_hull_meV_per_atom": 268, "magnetic_order": "none"}, "notes_on_the_results": {"notes": ["What a shell has below the lowest energy that is counted, as in the 2s bands of N, O and F, is left out, so its count can be short. That limit may run through a band here, so the marks and centres of N 2p may depend on it.", "The remaining notes are on the crystal's structure and ground state.", "Its volume ends 6% smaller than in the measured structure from which it began. The calculation leaves out thermal and zero-point expansion."]}, "run_times": {"this_property": ["Our DFT code, r²SCAN+rVV10 single point with density of states (32 atoms, 4×4×4 k-mesh, 9×9×9 k-mesh for the density of states): 82 s on 16 vCPUs (AMD EPYC)."]}}